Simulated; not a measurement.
{"property": "adsorption energy", "adsorbate": "Ru(dmbd)(CO)3", "adsorbate_name": "tricarbonyl(2,3-dimethylbutadiene)ruthenium", "adsorbate_formula": "C9H10O3Ru", "surface": "bare Ru(0001)", "series": ["Adsorption of compounds of Ru on bare Ru(0001), changing the ligands", "Adsorption of Ru(dmbd)(CO)3 on the close-packed faces of bare metals, changing the metal", "Adsorption of Ru(dmbd)(CO)3 on the metals, nitrides and oxides that meet in selective deposition, changing the surface", "Adsorption of Ru(dmbd)(CO)3 on Ru(0001), changing how the surface is ended"], "definition": "The energy of the slab with one adsorbate, less those of the relaxed clean slab and the free adsorbate, so that a negative one means binding. It has no zero-point, thermal or spin–orbit term.", "method": "Plane-wave PAW DFT, with a dipole correction and Gaussian smearing of 0.2 eV, extrapolated to none. r²SCAN+rVV10 relaxed the slabs at a cutoff of 570 eV with a shifted 2×2 mesh, and their energies are single points with a shifted 3×3 mesh. rev-vdW-DF2 and vdW-DF2 each relaxed the lowest structure and its references again, with no search of its own (so a looser form may be lower in it) and with the slab scaled to its own lattice, at 510 eV (570 for vdW-DF2). The free adsorbate is in a box, at Γ with 0.01 eV of smearing, relaxed from a conformer that the learned potential OrbMol chose. The DFT code's cutoffs are the middle of a smooth edge, and its single points have its search for lower electronic states. The slab's runs have no spin, and that with the adsorbate was tested for a magnetic state.", "slab": "The slab was cut from the bulk crystal, with 4 atomic layers. The lowest 2 are held at the bulk's places. Its cell has 64 Ru, and one adsorbate on one side, which is 0.99 per nm².", "search": "The learned potential PET-MAD with D3 and another learned potential proposed poses from 240 starts and 48 further moves. DFT took a few steps in 16 trials, and went on to relax 4. The search was for the whole molecule, and didn't look for its reactions, whose products may lie much lower. A further search with PET-MAD, from 80 more starts, let the molecule's ligands slip on its metal, and DFT's trials include its best whole poses. Starts were put in contact, so a barrier may lie between the gas and a structure here.", "known_errors": "Against 16 measured energies of NH₃ and small organic molecules on Cu, Ag, Au and Pt, r²SCAN+rVV10 failed our check. It missed them by 0.22 eV on average (31% of their mean), always binding too strongly, and changes between like cases by 0.22 eV (42%). The other methods' errors in the energies were 11% in rev-vdW-DF2, 34% in vdW-DF2 and 55% in RPBE (4 cases). None of those adsorbates had Ru. Against the RPA on its own structures, on Cu, Ru, Mo and TiN, r²SCAN+rVV10 bound molecules more strongly by 0.42 eV on average (44%, in 38 cases), and atoms and radicals by 0.45 eV (12%, in 17). rev-vdW-DF2 did so by 21% and 13%. In 70 random cases, two searches that were at least as thorough as this one differed by over 0.05 eV in five (by up to 1.2 eV, or about 50%), and in a sixth only one of them found a minimum with the molecule whole. So a lower structure is missed in a few per cent or more. In 25 cases, 1.3 to 2 times the area moved the energy by 0.02 eV on average (1%), and 0.19 at most. On ten metallic faces two more held layers moved CO's and O's energies by 0.06 eV on average (2%), and by 0.13 at most.", "adsorption_energy_eV": {"r²SCAN+rVV10": -4.14, "rev-vdW-DF2": -3.6, "vdW-DF2": -1.36}, "agreement": "The 3 functionals agree on the sign. They span 2.78 eV, or 67% of r²SCAN+rVV10's value.", "lower_product_from_another_start": {"about": "So in r²SCAN+rVV10 the whole adsorbate is at best metastable. The barrier to this wasn't calculated and may be high, and other products may lie lower.", "binding": "It is split into C8H10O2Ru (bonded to the surface's Ru) and CO (bonded to the surface's Ru). Within the adsorbate 3 Ru–C bonds opened and 1 Ru–O bond formed.", "energy_from_the_same_zero_eV": {"r²SCAN+rVV10": -4.39, "rev-vdW-DF2": -3.8, "vdW-DF2": -1.73}}, "log10_of_the_desorption_rate_per_s": {"about": "Only an estimate, which takes the binding energy for the barrier. Its prefactor of 1e16 per second is assumed, and could be off by two or three powers of ten. Each 0.1 eV of error in the energy is about another, and r²SCAN+rVV10 mostly binds too strongly, so the true rate is probably higher, and may lie outside the range. A reaction may come first.", "150 °C": {"r²SCAN+rVV10": -33, "range_over_the_functionals": [-33, 0]}, "300 °C": {"r²SCAN+rVV10": -20, "range_over_the_functionals": [-20, 4]}}, "in_r²SCAN+rVV10": {"geometry": {"about": "A bond here is a distance within 0.4 Å of the sum of two covalent radii, or 0.3 Å with H.", "binding": "Its Ru is bonded to 3 Ru of the surface; 3 of its C are each bonded to 3 Ru of the surface; 3 of its O are each bonded to 1 Ru of the surface.", "bonds_to_the_surface": {"adsorbate Ru (which had bonds to 7 C) to surface Ru": {"ang": [2.76, 2.76, 2.76], "bond_index_ICOBI": [0.19, 0.15, 0.19]}, "adsorbate C (which had bonds to 1 O and 1 Ru) to surface Ru": {"ang": [2.13, 2.14, 2.15, 2.19, 2.2, 2.28, 2.29, 2.3, 2.33], "bond_index_ICOBI": [0.34, 0.34, 0.34, 0.43, 0.42, 0.34, 0.34, 0.33, 0.31]}, "adsorbate O (which had bonds to 1 C) to surface Ru": {"ang": [2.12, 2.13, 2.15], "bond_index_ICOBI": [0.31, 0.31, 0.29]}}, "height_of_its_lowest_C_over_the_outermost_Ru_ang": 1.6, "its_most_changed_bonds_free_and_adsorbed_ang": {"C–O": [[1.146, 1.249], [1.147, 1.249], [1.144, 1.239]], "Ru–C": [[1.911, 2.0], [1.91, 1.998], [1.914, 1.949], [2.213, 2.227]], "C–C": [[1.438, 1.425], [1.438, 1.425], [1.425, 1.431], [1.499, 1.498]]}, "largest_move_in_the_slab_but_for_H_ang": {"Ru": 0.24}, "shortest_distance_to_its_periodic_images_ang": 5.63}, "parts_of_the_energy_eV": {"straining_the_slab": 0.69, "straining_the_adsorbate": 2.89, "between_its_periodic_images_without_the_slab": 0.01, "joining_the_two_in_those_shapes": -7.73}, "rVV10's_term_within_the_whole_eV": -1.12, "bader_charges_e": {"net_on_the_adsorbate's_atoms": -1.48, "at_its_closest_bonds_before_and_after": {"adsorbate Ru (which had bonds to 7 C)": [0.87, 0.78], "adsorbate O (which had bonds to 1 C)": [-1.2, -1.14], "adsorbate C (which had bonds to 1 O and 1 Ru)": [0.99, 0.38], "surface Ru": [-0.06, 0.14]}}, "dipole_of_the_free_adsorbate_debye": 3.46, "work_function_clean_and_covered_eV": [5.15, 4.12], "d_band_centre_of_the_clean_site_from_the_fermi_level_eV": {"Ru": -1.59}, "other_relaxed_structures": [{"binding": "1 of its C is bonded to 2 Ru of the surface; its Ru is bonded to 1 Ru of the surface; 2 of its C are each bonded to 3 Ru of the surface; 3 of its O are each bonded to 1 Ru of the surface.", "closest_bonds": ["adsorbate C (which had bonds to 1 O and 1 Ru) to surface Ru, 1.96 Å", "adsorbate Ru (which had bonds to 7 C) to surface Ru, 2.67 Å"], "energy_from_the_same_zero_eV": -4.1}, {"binding": "2 of its C are each bonded to 2 Ru of the surface; 1 of its C is bonded to 3 Ru of the surface; 3 of its O are each bonded to 1 Ru of the surface.", "closest_bonds": ["adsorbate C (which had bonds to 1 O and 1 Ru) to surface Ru, 1.99 Å", "adsorbate C (which had bonds to 1 O and 1 Ru) to surface Ru, 2.04 Å"], "energy_from_the_same_zero_eV": -4.0}], "structure": {"about": "In Å, from the slab's nearest atom, with z along the outward normal.", "cell_ang": [[10.788, 0.0, 0.0], [-5.394, 9.343, 0.0], [0.0, 0.0, 27.0]], "adsorbate": ["Ru 0.03 -3.20 2.44", "C 1.29 -2.38 4.05", "C -0.07 -2.31 4.47", "C -0.73 -1.01 4.85", "C -0.80 -3.54 4.48", "C -2.25 -3.58 4.86", "C -0.08 -4.70 4.06", "H 1.79 -1.45 3.84", "H 1.94 -3.19 4.37", "H -0.09 -0.17 4.61", "H -1.69 -0.87 4.36", "H -0.90 -1.01 5.93", "H -2.83 -2.77 4.41", "H -2.33 -3.48 5.95", "H -2.70 -4.53 4.57", "H -0.67 -5.59 3.86", "H 0.94 -4.87 4.37", "C -0.04 -1.37 1.64", "O 0.02 -0.22 2.11", "C -1.60 -4.04 1.64", "O -2.57 -4.66 2.12", "C 1.58 -4.13 1.70", "O 2.58 -4.70 2.15"], "nearest_atoms_of_the_slab": ["Ru 0.00 0.00 0.00", "Ru -2.76 -4.78 0.00", "Ru 2.74 -4.77 0.01", "Ru -1.42 -2.37 0.24", "Ru 1.38 -2.38 0.17", "Ru 0.00 -4.78 0.17", "Ru -4.08 -2.38 0.00", "Ru -2.73 -0.05 0.00", "Ru 1.33 -7.11 0.00", "Ru 2.73 -0.05 0.00", "Ru -1.35 -7.11 0.00", "Ru 4.06 -2.38 0.00", "Ru 4.04 -7.08 -0.02", "Ru 1.34 2.27 -0.02", "Ru -5.40 -4.74 -0.02", "Ru 0.00 -1.65 -2.04", "Ru -1.33 -3.95 -2.04", "Ru 1.31 -3.94 -2.02"]}}, "as_the_other_functionals_relaxed_it": {"rev-vdW-DF2": {"lattice_longer_by_percent": 0.5, "binding": "Its Ru is bonded to 2 Ru of the surface; 3 of its C are each bonded to 3 Ru of the surface; 3 of its O are each bonded to 1 Ru of the surface.", "bond_from_its_Ru_to_Ru_ang": 2.77}, "vdW-DF2": {"lattice_longer_by_percent": 3.6, "binding": "3 of its C are each bonded to 2 Ru of the surface; 3 of its O are each bonded to 1 Ru of the surface.", "bond_from_its_C_to_Ru_ang": 2.06}}, "orbital_levels_from_the_vacuum_eV": {"about": "An empty level within 1.2 eV of the vacuum is left out.", "r²SCAN+rVV10": {"free_adsorbate": {"highest_filled": -5.77, "lowest_empty": -1.55}}}, "runs_below": "They are those on the slab with its adsorbate, and any that ran out of memory. The references' had like inputs, and are left out with their warnings. The first steps were stopped after six on purpose, which the DFT code can call a failure.", "run_times": ["relaxations with a learned potential, and not DFT (87 atoms): 45 s on one shared H100.", "search for poses with the learned potential PET-MAD-S 1.6.0 and D3, 2 runs (87 atoms): 874 to 1,230 s each on 16 vCPUs (AMD EPYC).", "r²SCAN+rVV10 first steps from several poses in the DFT code, 5 runs (87 atoms): 412 to 1,250 s each on 8 vCPUs (AMD EPYC, Intel Xeon).", "r²SCAN+rVV10 relaxation, 5 runs (87 atoms): 325 to 618 s each on 8 vCPUs (AMD EPYC, Intel Xeon).", "r²SCAN+rVV10 single point (87 atoms): 1,600 s on 16 vCPUs (Intel Xeon).", "r²SCAN+rVV10 single point, 3 runs (87 atoms): 324 to 569 s each on 8 vCPUs (AMD EPYC, Intel Xeon).", "rev-vdW-DF2 relaxation, 2 runs (87 atoms): 233 to 897 s each on 8 vCPUs (AMD EPYC, Intel Xeon).", "rev-vdW-DF2 single point, 2 runs (87 atoms): 113 to 358 s each on 8 vCPUs (AMD EPYC, Intel Xeon).", "vdW-DF2 relaxation, 2 runs (87 atoms): 557 to 1,588 s each on 8 vCPUs (AMD EPYC).", "vdW-DF2 single point, 2 runs (87 atoms): 125 to 137 s each on 8 vCPUs (AMD EPYC)."]}